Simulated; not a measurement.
{"formula": "Mn2(SO4)3", "space_group": "R-3", "property": "relaxed structure and formation energy", "method": {"name": "r²SCAN+U (U = 1.7 eV on Mn)", "program": "dft", "known_error": "On oxides and halides with a U in our tests, it missed measured formation enthalpies by 0.03 eV per atom and volumes by 1% on average. Its competing phases and elements may have used any of our builds. Put on one zero, their energies agreed within 0.13 meV per atom in nine of ten, but about one magnetic run in fifty ended in another state."}, "notes": ["A learned potential took the relaxation's first steps, and DFT finished it. No distortion of lower symmetry was looked for, except any that an order of spins or orbitals brings, so the crystal may be unstable against one.", "The hull is built from a list of measured and predicted phases of these elements, in the same method. Most of those were relaxed by a learned potential and then loosely by DFT, which in a few left the potential's cell as it was.", "The energies of the metals with a U, and of O₂, F₂ and Cl₂, each have a shift that is fitted to measured formation enthalpies.", "A label such as Mn1 counts that element's sites, in the structure's order.", "The formation energy is relative to Mn's fitted energy, orthorhombic S₈ and O₂'s fitted energy.", "The relaxed crystal is itself among the listed phases, one from the Materials Project.", "In our tests on oxides of divalent Mn or Ni, the gap in r²SCAN with a U was mostly too narrow, by up to 1.8 eV.", "r²SCAN+U can choose the wrong magnetic order, or give one to a crystal that really has none."], "values": {"formation_energy_eV_per_atom": -1.655, "energy_above_hull_meV_per_atom": 14, "band_gap_eV": 0.9, "gap_is_direct": true, "least_direct_gap_eV": 0.9, "density_g_per_cm3": 3.03, "volume_Å3_per_atom": 12.83, "magnetic_order": "antiferromagnetic", "kind_of_order_is_decided_in_this_method": true, "net_moment_μB_per_formula_unit": 0.0, "dimensions_of_bonding": 3, "is_polar": false, "nearest_neighbours_Å": {"S–O": 1.45, "Mn–O": 1.89}, "neighbours": {"Mn1": "6 O (3 at 2.14 and 3 at 2.15 Å)", "Mn2": "6 O (3 at 1.89 and 3 at 1.93 Å) [MnO₆ octahedron, angles 87 to 93°]", "S": "4 O (2 at 1.45, 1 at 1.49 and 1 at 1.52 Å)", "O1, O2 and O4": "1 S at 1.45 to 1.49 Å and 1 Mn at 1.93 to 2.15 Å (S–O–Mn 133 to 151°)", "O3": "1 S at 1.52 Å and 1 Mn at 1.89 Å (S–O–Mn 133°)"}, "lowest_mixture_of_other_formulas": [{"formula": "MnS2O7", "space_group": "C2", "share_of_atoms": 0.588, "formation_energy_eV_per_atom": -1.643, "structure_is_from": "our own calculations"}, {"formula": "MnSO4", "space_group": "Cmcm", "share_of_atoms": 0.353, "formation_energy_eV_per_atom": -1.848, "structure_is_from": "the Materials Project"}, {"formula": "O2", "share_of_atoms": 0.059}], "energy_above_that_mixture_meV_per_atom": -37}, "measured": ["Measured: density 3.24 g/cm³ (hexagonal).", "Measured on Mn2(SO4)3 (phase not stated): formation enthalpy -635 kcal/mol (298 K).", "Measured on Mn2(SO4)3 (phase not stated): formation enthalpy -666.9 kcal/mol (298 K)."], "structure": {"cell": {"a": 8.08, "c": 23.14}, "sites": [["Mn", "6c", 0, 0, 0.1441], ["Mn", "6c", 0, 0, 0.3409], ["S", "18f", 0.0157, 0.303, 0.2535], ["O", "18f", 0.0481, 0.2323, 0.1995], ["O", "18f", 0.052, 0.8255, 0.0853], ["O", "18f", 0.0848, 0.8605, 0.7036], ["O", "18f", 0.0971, 0.8745, 0.3899]], "relaxed_in": "r²SCAN+U (U = 1.7 eV on Mn)", "before_relaxation": {"source": "a calculated one from the Alexandria database", "space_group": "R-3", "cell": {"a": 8.277, "c": 23.381}, "sites": [["Mn", "6c", 0, 0, 0.1436], ["Mn", "6c", 0, 0, 0.3417], ["S", "18f", 0.0152, 0.3019, 0.2531], ["O", "18f", 0.0423, 0.2295, 0.1992], ["O", "18f", 0.0472, 0.8214, 0.0851], ["O", "18f", 0.0814, 0.8561, 0.703], ["O", "18f", 0.0957, 0.8719, 0.3922]]}}, "notes_on_the_results": {"notes": ["Through its 6 O, each Mn shares corners with 6 S. Through its 4 O, S shares corners with 4 Mn.", "The crystal lies 14 meV per atom above another structure of this formula, one from the Materials Project in space group P2_1/c. That structure has a formation energy of −1.668 eV per atom and 12.1 Å³ per atom, and is listed with 68 atoms in its primitive cell. On its own mesh of k-points, that structure's gap is 1.2 eV in r²SCAN+U (a full calculation may find another magnetic order, and a gap that differs by about 1 eV).", "Occupations of the d shells' natural orbitals, out of 1 for each spin, with U = 1.7 eV on Mn: Mn1, majority 0.99 × 3, 0.97 × 2 and minority 0.08 × 2, 0.02 × 3; Mn2, majority 0.99 × 3, 0.52 × 2 and minority 0.27 × 2, 0.12, 0.10 × 2.", "The band gap is direct, at a point near k = (0.17, 0.33, 0.67). The conduction bands are as low at the zone-boundary point k = (0, 0.5, 1), to within 0.01 eV. Here k is in the reciprocal axes of the conventional cell."]}, "run_times": {"relaxation_and_ground_state": ["The learned potential PET-OMat, first guess at the structure, which DFT may not use (34 atoms): 12 s on 4 vCPUs (AMD EPYC).", "r²SCAN+U single point, 22 runs (spin-polarised): from 9 s (34 atoms, 25 k-points) to 34 s (68 atoms, 32 k-points, light settings) on 16 vCPUs, summing to 8.1 min.", "r²SCAN+U relaxation, 6 runs (spin-polarised): from 29 s (34 atoms, 50 k-points, 8 steps) to 52 s (34 atoms, 4×4×4 k-mesh, 7 steps) on 16 vCPUs (AMD EPYC), summing to 4.0 min.", "r²SCAN+U single point with band energies, 2 runs (34 atoms, 98 k-points, spin-polarised): 49 s (bands at 23 k-points) and 73 s (bands at 70 k-points) on 16 vCPUs (AMD EPYC).", "Together these used 3.8 vCPU-hours."]}}